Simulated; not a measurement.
{"formula": "CsMoP2O7", "space_group": "P2_1/c", "property": "band gap and magnetic moments under pressure", "method": {"name": "r²SCAN+U (U = 2.7 eV on Mo), from cells of slightly less and more volume with the shape and atoms relaxed, at 0 K", "program": "dft", "known_error": "In our tests of r²SCAN on nine mostly stiff crystals without moments, the gap's dE/d ln V was on average 1.0 eV from the measured one and its dE/dP 7 meV per GPa, though a soft crystal's error per GPa can be many times that, and those tests say nothing of a magnet's slopes."}, "notes": ["The remaining notes are on the crystal's structure and ground state.", "The gap in r²SCAN+U may be too narrow, but a U on Mo or W can also open a gap in a crystal that is really a metal.", "r²SCAN+U can choose the wrong magnetic order, or give one to a crystal that really has none."], "caution": "Some of these results are doubtful; see the notes after them.", "structure": {"cell": {"a": 7.749, "b": 10.435, "c": 8.549, "beta": 104.76}, "sites": [["Cs", "4e", 0.1955, 0.1923, 0.0483], ["Mo", "4e", 0.2378, 0.6008, 0.2581], ["P", "4e", 0.1293, 0.5977, 0.8284], ["P", "4e", 0.4284, 0.6306, 0.6864], ["O", "4e", 0.0035, 0.0036, 0.7723], ["O", "4e", 0.0853, 0.7324, 0.7598], ["O", "4e", 0.144, 0.5895, 0.0062], ["O", "4e", 0.3217, 0.5594, 0.8022], ["O", "4e", 0.3229, 0.6028, 0.5155], ["O", "4e", 0.3858, 0.0734, 0.767], ["O", "4e", 0.4414, 0.7276, 0.2311]], "relaxed_in": "r²SCAN+U (U = 2.7 eV on Mo)", "starting_structure": "a calculated one from the Materials Project"}, "values": {"gap_slope_with_pressure_meV_per_GPa": null, "gap_slope_with_log_volume_eV": null, "least_direct_gap_slope_with_log_volume_eV": null, "log_moment_slope_with_log_volume": 0.02, "hydrostatic_bulk_modulus_GPa": 59.5}, "ground_state": {"method": "r²SCAN+U", "program": "dft", "energy_above_hull_meV_per_atom": 0, "band_gap_eV": 4.37, "magnetic_order": "antiferromagnetic"}, "notes_on_the_results": {"notes": ["With 2% less and more volume (steps of 0.02 in ln V), and the shape and atoms relaxed, in the same magnetic order, the pressure changes by +1.24 and −1.14 GPa, which is a bulk modulus of 59.5 GPa. Each 1% of volume changes a by 0.43%, b by 0.30% and c by 0.31%, and the angles too.", "The r²SCAN+U gap changes by +36 meV when squeezed and by −47 meV when stretched. Those make no single slope. The squeezed side alone gives a dE/d ln V of −1.79 eV and the stretched side −2.35, and neither counts as a result.", "The least direct gap changes by +36 meV when squeezed and by −46 meV when stretched. Those make no single slope. The squeezed side alone gives a dE/d ln V of −1.78 eV and the stretched side −2.28, and neither counts as a result.", "The integral of the spin density's size, which is 0.28 μB per atom, changes by −0.03% when squeezed and by +0.03% when stretched, so d ln m/d ln V is 0.02."]}, "run_times": {"this_property": ["r²SCAN+U relaxation in a fixed cell, 7 runs (44 atoms, 60 k-points, spin-polarised): from 85 s (4 steps) to 7.5 min (6 steps) on 16 vCPUs, summing to 28 min.", "r²SCAN+U single point with band energies, 3 runs (44 atoms, 60 k-points, bands at 56 k-points, spin-polarised): 80 to 97 s each on 16 vCPUs (AMD EPYC), summing to 4.4 min.", "Together these used 8.6 vCPU-hours."]}}